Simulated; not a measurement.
{"formula": "ScNiRuAl", "space_group": "F-43m", "property": "optical response and colour of a metal", "method": {"name": "r²SCAN", "program": "dft", "known_error": "In our tests on 21 metals, its reflectance near 633 nm missed the measured one by 4 percentage points in the median, but by 19 to 28 in copper, TiN and AuAl₂, and in an earlier test by 38 in VN."}, "notes": ["The spectrum is that of independent particles, without local fields or spin–orbit coupling. The free electrons' damping isn't calculated, but taken as 0.1 eV. The transitions between bands are smeared by 0.1 eV, and their lifetimes, which would smooth peaks and dips, are left out.", "A reflectance is a flat surface's at normal incidence, and the colour is that of its mirror reflection in daylight. They and ε are means over polarisations. The film is free-standing and has that mean ε, and the sunlight is AM1.5G. The sphere is far smaller than the wavelength, and a value for a range is a mean over photon energy. The dip is the lowest clear local minimum from 390 to 750 nm, and its place is only rough.", "The lowest plasmon is taken as the first energy at which ε₁ rises through zero with an ε₂ under 2, or under 5 if that zero is sharp. The strongest peak of energy loss can lie far higher. Over 8 eV ε₁ often grazes zero, so the plasmon can be many eV wide, and another zero could have counted. Its energy hasn't been tested against measurement."], "values": {"unscreened_plasma_energy_of_free_electrons_eV": 2.64, "lowest_plasmon_eV": 15.72, "interband_onset_eV": null, "reflectance_percent": {"450 nm": 40, "550 nm": 44, "633 nm": 47, "650 nm": 49}, "permittivity_at_633_nm": {"ε1": -0.05, "ε2": 13}, "dip_in_reflectance": {"wavelength_nm": 500, "reflectance_percent": 40}, "interband_ε2": {"0.5 eV": 107, "0.75 eV": 76, "1 eV": 43, "1.25 eV": 26, "1.5 eV": 15, "2 eV": 13, "3 eV": 13, "5 eV": 16}, "plasmonic_quality_−ε1/ε2_at_633_nm": 0.0, "colour_CIELAB": {"L*": 72, "a*": 2, "b*": 4, "C*": 4}, "sunlight_absorbed_by_an_opaque_piece_percent": 44, "daylight_through_a_10_nm_film_percent": 34, "absorption_of_a_small_sphere_in_water_um2_per_um3": {"400 to 700 nm": 16, "700 to 1350 nm": 6.7}, "mean_interband_ε2_from_800_to_2500_nm": 50}, "structure": {"cell": {"a": 6.09}, "sites": [["Sc", "4a", 0, 0, 0], ["Ni", "4c", 0.25, 0.25, 0.25], ["Ru", "4d", 0.75, 0.75, 0.75], ["Al", "4b", 0.5, 0.5, 0.5]], "relaxed_in": "r²SCAN", "starting_structure": "a calculated one from the Open Quantum Materials Database"}, "ground_state": {"method": "r²SCAN", "program": "dft", "energy_above_hull_meV_per_atom": 8, "magnetic_order": "none"}, "notes_on_the_results": {"notes": ["The mean ε₁ first rises through zero at 0.20 eV, but with an ε₂ of 155 that is too damped to count as a plasmon. The lowest zero that is sharp, or has little loss, is the plasmon at 15.72 eV.", "Up to 8 eV, the mean ε₂ of the transitions between bands has local peaks of 16 at 3.3 eV and 16 at 4.8 eV. It is already over 1 at 0.3 eV, the lowest energy that is looked at, so no onset is given. A clear window, in which it stays under 1 just above the plasmon, is looked for only where the plasmon lies under 5 eV.", "Between 0.5 and 5 eV, a small sphere of it in water absorbs with its most prominent peak at 3.76 eV, where its cross-section for each volume is 33 μm² per μm³ and ε is 1.3 + 9.6i. The sphere's plasmon needs ε₁ near −3.5 and a small ε₂."]}, "run_times": {"this_property": ["r²SCAN single point with independent-particle optics (4 atoms, 1,024 k-points, 59 bands, k·p interpolation between the k-points): 22 s on 4 vCPUs (AMD EPYC)."]}}